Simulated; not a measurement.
{"formula": "Mo2Se3S", "space_group": "P3m1", "property": "quasiparticle band gap", "method": {"name": "G₀W₀ from r²SCAN, without phonons or spin–orbit coupling, but for the values that name the coupling", "program": "dft", "known_error": "In our tests on nine chalcogenides, nitrides and silicides of early transition metals, G₀W₀ from r²SCAN missed the measured gap by 0.15 eV on average, and was usually too wide."}, "notes": ["For the gap with spin–orbit coupling, each band edge is moved as the coupling moves it in r²SCAN.", "The DFT code gives the quasiparticle levels, and our own scripts extrapolate them in plane waves and k-points and interpolate them onto a denser mesh of k-points."], "values": {"band_gap_eV": 1.17, "gap_type": "indirect", "valence_top_at": "Γ", "conduction_bottom_at": "K", "least_direct_gap_eV": 1.44, "least_direct_gap_at": "K", "numerical_error_eV": 0.06, "quasiparticle_weight_at_valence_top": 0.74, "quasiparticle_weight_at_conduction_bottom": 0.73, "gap_between_the_same_states_in_r²SCAN_eV": 0.86, "gap_between_the_same_states_with_bare_exchange_eV": 5.5, "band_gap_with_spin_orbit_eV": 1.16, "least_direct_gap_with_spin_orbit_eV": 1.34}, "structure": {"cell": {"a": 3.271, "c": 12.923}, "sites": [["Mo", "1a", 0, 0, 0], ["Mo", "1b", "1/3", "2/3", 0.4902], ["Se", "1a", 0, 0, 0.361], ["Se", "1a", 0, 0, 0.6193], ["Se", "1b", "1/3", "2/3", 0.8699], ["S", "1b", "1/3", "2/3", 0.117]], "relaxed_in": "r²SCAN+rVV10", "starting_structure": "a calculated one from the Open Quantum Materials Database"}, "ground_state": {"method": "r²SCAN+rVV10", "program": "dft", "energy_above_hull_meV_per_atom": 7, "band_gap_eV": 0.85, "magnetic_order": "none"}, "notes_on_the_results": {"notes": ["G₀W₀ starts from r²SCAN without rVV10, whose gap on this structure is 0.86 eV.", "On 144 k-points, with the screening and the empty bands cut off at 100 eV, G₀W₀'s gap is an unconverged 1.22 eV. Extrapolating the mesh, from 72 and 144 points, changes that by −0.02 eV. Extrapolating the basis, by runs with harder PAW files and cutoffs of up to 260 eV on a coarser mesh, and by a remainder that is fitted to higher cutoffs in small cells, changes it by −0.02 eV. The numerical error is about ±0.06 eV, mostly from the basis.", "Spin–orbit coupling changes r²SCAN's gap by under 0.02 eV."]}, "run_times": {"this_property": ["G₀W₀@r²SCAN quasiparticle energies with their ground state, 5 runs (6 atoms): from 10 s (9 k-points, 313 bands, 100 eV screening cutoff) to 40 s (9 k-points, 1,181 bands, 260 eV screening cutoff) on 4 vCPUs, summing to 2.0 min.", "G₀W₀@r²SCAN quasiparticle energies with their ground state (6 atoms, 144 k-points, 313 bands, 100 eV screening cutoff): 25 s on 16 vCPUs (AMD EPYC).", "r²SCAN+rVV10 single point with band energies (6 atoms, 225 k-points, bands at 22 k-points): 10 s on 4 vCPUs (AMD EPYC).", "r²SCAN single point, 2 runs (6 atoms): 4 s (98 k-points) and 7 s (432 k-points) on 4 vCPUs (AMD EPYC).", "r²SCAN single point with band energies, 3 runs (6 atoms, 225 k-points): from 5 s (bands at 12 k-points) to 13 s (bands at 123 k-points) on 4 vCPUs (AMD EPYC), summing to 26 s.", "r²SCAN+SOC single point with band energies (6 atoms, 144 k-points, with a search for the band edges over many further k-points): 13 s on 16 vCPUs (AMD EPYC).", "Together these used 21 vCPU-minutes."]}}